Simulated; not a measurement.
{"formula": "KAgY2F8", "space_group": "Pmmm", "property": "Bader charges", "method": {"name": "r²SCAN, with Bader's analysis of the density", "program": "our DFT code", "known_error": "In our tests on over 100 crystals, our DFT code's and VASP's mean charges of an element differed by 0.01 e in the median, and by about 0.3 e at most, in perchlorates, where our DFT code's match a calculation with all the electrons."}, "notes": ["A Bader charge is not an oxidation state: in a salt it's usually smaller, and in an alloy it also counts how the atoms share the space.", "Our own script averages the atoms' charges, and gives any maximum of the density on a bond between two like atoms of a non-metal or metalloid to those atoms.", "The remaining notes are on the crystal's structure and ground state.", "r²SCAN puts Cu's and Ag's filled d levels too high, so such a compound's gap is typically 1 to 2 eV too narrow, and can close."], "structure": {"cell": {"a": 3.829, "b": 6.008, "c": 7.643}, "sites": [["K", "1a", 0, 0, 0], ["Ag", "1c", 0, 0, 0.5], ["Y", "2t", 0.5, 0.5, 0.2516], ["F", "2o", 0.5, 0.2935, 0], ["F", "2p", 0.5, 0.2873, 0.5], ["F", "4u", 0, 0.2906, 0.2554]], "relaxed_in": "r²SCAN", "starting_structure": "a calculated one from the Alexandria database"}, "values": {"mean_charges_e": {"K": 0.89, "Ag": 0.81, "Y": 2.42, "F": -0.82}, "mean_basin_volumes_Å3": {"K": 17.4, "Ag": 20.0, "Y": 12.0, "F": 14.0}}, "ground_state": {"method": "r²SCAN", "program": "our DFT code", "energy_above_hull_meV_per_atom": 44, "magnetic_order": "none"}, "run_times": {"this_property": ["Our DFT code, r²SCAN single point with Bader charges (12 atoms, 240 k-points): 27 s on 4 vCPUs (Intel Xeon)."]}}